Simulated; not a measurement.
{"formula": "NiCrO4", "space_group": "Cmcm", "property": "altermagnetism and spin splitting", "method": {"name": "r²SCAN+U (U = 2.4 eV on Ni and 1 eV on Cr)", "program": "dft", "known_error": "Its classing of a given order agreed with a second analysis for all 137 antiferromagnets in our tests, so it is as sure as the calculated order and structure."}, "notes": ["The remaining notes are on the crystal's structure and ground state.", "In our tests on oxides of divalent Mn or Ni, the gap in r²SCAN with a U was mostly too narrow, by up to 1.8 eV.", "r²SCAN+U can choose the wrong magnetic order, or give one to a crystal that really has none."], "caution": "Some of these results are doubtful; see the notes after them.", "structure": {"cell": {"a": 5.466, "b": 8.221, "c": 6.171}, "sites": [["Ni", "4a", 0, 0, 0], ["Cr", "4c", 0, 0.3578, 0.25], ["O", "8f", 0, 0.2438, 0.0383], ["O", "8g", 0.254, 0.4746, 0.25]], "relaxed_in": "r²SCAN+U (U = 2.4 eV on Ni and 1 eV on Cr)", "starting_structure": "a measured one from the Crystallography Open Database"}, "values": {"is_altermagnet": false, "largest_spin_moment_within_a_sphere_μB": 1.67, "best_other_order_less_best_altermagnet_meV_per_magnetic_atom": -0.4}, "ground_state": {"method": "r²SCAN+U", "program": "dft", "energy_above_hull_meV_per_atom": 0, "magnetic_order": "antiferromagnetic"}, "notes_on_the_results": {"notes": ["In the calculated order, spins are opposed in all of the Ni–Ni pairs at 3.09 Å. The real crystal's pattern can be another.", "It isn't an altermagnet, since a translation takes one spin's atoms to the other's, which makes the two spins' bands the same at every k-point. Of the orders that were searched, the best altermagnet lies within 0.5 meV per Ni of it, which is too close to rank. That compares the best order of each sort on the structure and k-points of the search's rougher runs, and so leaves out what each gains by relaxing."]}}